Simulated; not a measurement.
{"formula": "Cr2Pd6Pt", "space_group": "Fmmm", "property": "Bader charges", "method": {"name": "r²SCAN, with Bader's analysis of the density", "program": "our DFT code", "known_error": "In our tests on over 100 crystals, our DFT code's and VASP's mean charges of an element differed by 0.01 e in the median, and by about 0.3 e at most, in perchlorates, where our DFT code's match a calculation with all the electrons."}, "notes": ["Sites are numbered by element in the order of the structure's list, and are given only where an element's atoms differ by 0.05 e or more.", "A Bader charge is not an oxidation state: in a salt it's usually smaller, and in an alloy it also counts how the atoms share the space.", "Our own script averages the atoms' charges, and gives any maximum of the density on a bond between two like atoms of a non-metal or metalloid to those atoms.", "Electrons between the atoms, as in an electride, count as an atom's unless the density has a maximum there.", "The values leave out spin–orbit coupling.", "The remaining notes are on the crystal's structure and ground state.", "r²SCAN puts the magnetic metals Cr, Fe and Co too low in energy beside many of their compounds, so one that has been made can seem unstable, most of all where that element is among its competing phases.", "r²SCAN can give a metal moments that are too large, or that the real one lacks, and can choose the wrong order."], "values": {"mean_charges_e": {"Cr": 1.0, "Pd": -0.24, "Pt": -0.55}, "charges_of_unlike_sites_e": {"Pd1": -0.17, "Pd2": -0.28}, "mean_basin_volumes_Å3": {"Cr": 10.4, "Pd": 15.7, "Pt": 17.5}}, "structure": {"cell": {"a": 3.937, "b": 11.397, "c": 11.818}, "sites": [["Cr", "8i", 0, 0, 0.3366], ["Pd", "8h", 0, 0.3346, 0], ["Pd", "16m", 0, 0.1612, 0.1692], ["Pt", "4a", 0, 0, 0]], "relaxed_in": "r²SCAN", "starting_structure": "a calculated one from the Alexandria database"}, "ground_state": {"method": "r²SCAN", "program": "our DFT code", "energy_above_hull_meV_per_atom": 18, "magnetic_order": "antiferromagnetic"}, "run_times": {"this_property": ["Our DFT code, r²SCAN single point with Bader charges (9 atoms, 648 k-points, spin-polarised): 62 s on 16 vCPUs (AMD EPYC)."]}}